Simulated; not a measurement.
{"formula": "La2Cu3AlGe4", "space_group": "P-4m2", "property": "Bader charges", "method": {"name": "r²SCAN, with Bader's analysis of the density", "program": "our DFT code", "known_error": "In our tests on over 100 crystals, our DFT code's and VASP's mean charges of an element differed by 0.01 e in the median, and by about 0.3 e at most, in perchlorates, where our DFT code's match a calculation with all the electrons."}, "notes": ["Sites are numbered by element in the order of the structure's list, and are given only where an element's atoms differ by 0.05 e or more.", "A Bader charge is not an oxidation state: in a salt it's usually smaller, and in an alloy it also counts how the atoms share the space.", "Our own script averages the atoms' charges, and gives any maximum of the density on a bond between two like atoms of a non-metal or metalloid to those atoms.", "Electrons between the atoms, as in an electride, count as an atom's unless the density has a maximum there."], "structure": {"cell": {"a": 4.23, "c": 10.388}, "sites": [["La", "2g", 0, 0.5, 0.2574], ["Cu", "1a", 0, 0, 0], ["Cu", "2g", 0, 0.5, 0.6253], ["Al", "1b", 0.5, 0.5, 0], ["Ge", "1c", 0.5, 0.5, 0.5], ["Ge", "1d", 0, 0, 0.5], ["Ge", "2g", 0, 0.5, 0.8589]], "relaxed_in": "r²SCAN", "starting_structure": "a calculated one from the Alexandria database"}, "values": {"mean_charges_e": {"La": 1.51, "Cu": -0.26, "Al": 1.57, "Ge": -0.95}, "charges_of_unlike_sites_e": {"Cu1": -0.21, "Cu2": -0.29, "Ge1": -0.42, "Ge2": -0.41, "Ge3": -1.49}, "mean_basin_volumes_Å3": {"La": 21.7, "Cu": 15.0, "Al": 9.3, "Ge": 22.1}}, "ground_state": {"method": "r²SCAN", "program": "our DFT code", "energy_above_hull_meV_per_atom": 12, "magnetic_order": "none"}, "run_times": {"this_property": ["Our DFT code, r²SCAN single point with Bader charges (10 atoms, 486 k-points): 48 s on 4 vCPUs (AMD EPYC)."]}}